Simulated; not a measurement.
{"formula": "Sr2FeSnO6", "space_group": "P4/mmm", "property": "orbital make-up of the electronic states", "method": {"name": "r²SCAN+U (U = 2.5 eV on Fe), with Löwdin's projections of the states", "program": "our DFT code", "known_error": "In our tests on eleven compounds of Cr to Ni, VASP's U, which acts on other orbitals than our DFT code's, gave the d states 1 to 9 points more of the valence edge, in one made the lowest empty state another band's, and moved the d states' centre up by up to 0.4 eV and the anion's p down by up to 0.6 in the five where those were compared, while another choice of orbitals often changes a share by 10 to 60% of itself."}, "notes": ["Our DFT code projects the states on free atoms' orbitals, made orthogonal by Löwdin's method, and our own script averages over energy, so counts and shares are approximate.", "A shell's centre is the mean energy of the middle 80% of its filled states, over all its element's atoms, and its marks are the means around their 10% and 90% points. Its count includes its share of the bonds, so a formally empty shell has one too.", "What a shell has below the lowest energy that is counted, as in the 2s bands of N, O and F, is left out, so its count can be short.", "Energies are from the Fermi level, and states are counted down to −12 eV, or −17 for Sn 5s. A shell may have gaps between its marks, so its centre is a mean and needn't be a level. Weight in a distant band can pull a mark far out, and the centre too.", "The U lowers the filled states of the shell that it acts on and raises the empty ones, so these figures depend on its size.", "Densities of states are of both spins, and are converged to about 5%, except beside narrow peaks and in dips. Those at the Fermi level are averaged over about 0.1 eV, so beside a steep edge they take in its tail.", "The rest of the states lies in shells that aren't named, such as most elements' outer s, or in no orbital, as between the atoms. Most metals' empty p shells aren't projected on, so their neighbours' counts and shares take in part of that weight.", "The empty d shell of Sr is projected on for the shares, and not for the counts.", "The d shell of Sr is wide enough to take in part of the neighbours' states, so its weight at the Fermi level can be too high.", "These states are calculated without spin–orbit coupling, which would split Sn 5p.", "The remaining notes are on the crystal's structure and ground state.", "r²SCAN+U can choose the wrong magnetic order, or give one to a crystal that really has none."], "caution": "The crystal's structure or ground state is in some doubt; see the notes after the results.", "values": {"filled_shells": {"Fe 3d": {"electrons_per_atom": 5.6, "centre_eV": -6.16, "lower_mark_eV": -7.3, "upper_mark_eV": -2.6}, "Sn 5s": {"electrons_per_atom": 0.5, "centre_eV": -7.64, "lower_mark_eV": -9.0, "upper_mark_eV": -4.8}, "Sn 5p": {"electrons_per_atom": 0.9, "centre_eV": -4.82, "lower_mark_eV": -6.8, "upper_mark_eV": -2.5}, "O 2p": {"electrons_per_atom": 5.2, "centre_eV": -2.62, "lower_mark_eV": -5.6, "upper_mark_eV": -1.0}}, "states_at_the_fermi_level_per_eV_per_atom": 0.067, "mean_states_per_eV_per_atom_in_ranges_from_the_fermi_level": {"−1.5 to 0 eV": 0.5, "−0.3 to 0 eV": 0.064, "0 to 0.3 eV": 0.083, "0 to 1.5 eV": 0.078}, "shares_at_the_fermi_level_percent": {"O 2p": 73, "Fe 3d": 20, "Sn 5p": 1, "Sn 5s": 1, "the rest": 5}, "states_at_the_fermi_level_per_eV_per_atom_of_its_element": {"Sr 4d": 0.001, "Fe 3d": 0.13, "Sn 5s": 0.005, "Sn 5p": 0.007, "O 2p": 0.082}}, "structure": {"cell": {"a": 3.98, "c": 7.866}, "sites": [["Sr", "2g", 0, 0, 0.2345], ["Fe", "1c", 0.5, 0.5, 0], ["Sn", "1d", 0.5, 0.5, 0.5], ["O", "2e", 0, 0.5, 0.5], ["O", "2f", 0, 0.5, 0], ["O", "2h", 0.5, 0.5, 0.2382]], "relaxed_in": "r²SCAN+U (U = 2.5 eV on Fe)", "starting_structure": "a calculated one from the Materials Project"}, "ground_state": {"method": "r²SCAN+U", "program": "our DFT code", "energy_above_hull_meV_per_atom": 42, "magnetic_order": "ferromagnetic", "kind_of_order_is_decided_in_this_method": false}, "notes_on_the_results": {"notes": ["Within 1.5 eV of the Fermi level the density of states, per eV and atom and averaged over about 0.1 eV, is highest (1.13) at −1.45 eV. Within 1.5 eV of the Fermi level it is lowest (0.051) at +1.20 eV.", "The remaining notes are on the crystal's structure and ground state.", "The magnetic order is undecided, since the lowest states are too close to rank with confidence.", "The Fe ions lie on a symmetry axis and, by a rough count from the net moment, may have their d level partly filled, and no run started from a Jahn–Teller distortion that alternates from ion to ion. So r²SCAN+U could have missed a gap that needs such a distortion, or an order of the orbitals or charges.", "The electrons with a U may settle in several states, and this is the lowest that a search found in this cell.", "The crystal comes out as a metal with its U, which suits insulators: a U favours moments, and an order of charges or orbitals that would open a gap can be missed."]}, "run_times": {"this_property": ["Our DFT code, r²SCAN+U single point with density of states, 2 runs (10 atoms, 405 k-points, 2,601-point k-mesh for the density of states, spin-polarised): 30 s each on 16 vCPUs.", "Of these, the runs added for the analysis of the shells (methods run: r²SCAN+U) used 8.0 vCPU-minutes.", "Of these, the runs added for the analysis of the Fermi level (methods run: r²SCAN+U) used 8.0 vCPU-minutes.", "A calculation may also rest on runs that weren't added for it."]}}